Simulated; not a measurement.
{"material": "amorphous Al₈₈Ti₁₂ oxide", "nominal_atomic_percent": {"Al": 34.38, "O": 60.94, "Ti": 4.69}, "how_its_cells_were_made": "The learned potential PET-MAD-S 1.6 cooled 6 melts of about 99 atoms (starting temperature 3000 to 3300 K) at 66 to 73 K/ps, with its pressure corrected to DFT's, to 45% of their starting temperature, and then to 300 K in a few ps. VASP, in r²SCAN+rVV10 without spin, then relaxed each glass's atoms and volume at 0 K. Springs kept the hot anions from pairing. So fast a quench leaves more disorder than a real glass has, and the composition may really crystallise or unmix.", "cell": "Number 5 of 6. One cell's values scatter about the glass's.", "atoms_in_the_cell": {"Al": 34, "O": 59, "Ti": 4}, "structure": {"method": "A learned potential's quench, last relaxed in r²SCAN+rVV10 by our DFT code.", "cubic_cell_side_angstrom": 10.041, "positions_angstrom": {"Al": [[8.51, 7.68, 7.98], [9.84, 8.58, 0.24], [0.51, 3.02, 4.48], [5.53, 1.15, 3.15], [6.21, 6.15, 9.41], [3.42, 8.65, 3.19], [9.12, 7.85, 5.29], [0.17, 2.38, 6.97], [6.01, 3.37, 0.55], [7.59, 7.18, 1.86], [5.64, 7.7, 6.79], [0.76, 0.28, 8.37], [8.02, 10.03, 2.62], [7.34, 2.55, 5.35], [2.82, 8.5, 9.52], [4.77, 5.84, 2.16], [7.92, 0.38, 7.9], [2.98, 2.89, 7.18], [5.88, 9.24, 0.34], [3.42, 3.05, 1.42], [4.71, 3.5, 4.4], [1.16, 0.17, 5.17], [0.45, 5.39, 6.62], [6.94, 5.74, 4.37], [4.41, 0.48, 5.71], [8.81, 2.85, 1.72], [1.17, 3.52, 9.39], [2.41, 8.17, 6.41], [9.81, 5.46, 3.25], [7.23, 9.83, 5.32], [5.03, 1.27, 8.94], [9.27, 5.41, 0.11], [5.68, 4.74, 6.69], [3.38, 5.86, 8.02]], "O": [[5.11, 5.35, 8.21], [6.39, 7.56, 0.56], [8.64, 8.63, 1.59], [6.31, 6.51, 2.95], [3.77, 7.32, 2.06], [9.38, 3.5, 0.14], [1.46, 2.01, 8.37], [8.62, 6.32, 4.3], [4.2, 9.6, 9.84], [1.41, 6.17, 2.92], [8.92, 1.84, 8.25], [9.77, 3.69, 2.97], [0.99, 1.39, 3.88], [3.34, 4.79, 1.45], [5.63, 9.23, 5.94], [2.09, 9.59, 2.52], [4.41, 2.62, 2.81], [9.14, 2.79, 5.49], [4.52, 2.36, 0.25], [7.1, 2.89, 1.76], [7.16, 3.81, 6.8], [2.67, 4.18, 8.4], [9.24, 1.15, 2.0], [4.17, 3.99, 6.12], [1.86, 8.9, 8.07], [3.29, 6.77, 9.54], [3.09, 7.58, 4.64], [1.03, 5.19, 0.16], [10.03, 4.11, 7.76], [1.68, 2.82, 5.93], [2.79, 9.87, 5.76], [4.52, 9.88, 3.72], [1.8, 2.48, 1.09], [5.69, 5.09, 0.79], [6.48, 0.14, 8.97], [6.48, 2.69, 9.02], [9.14, 9.32, 8.7], [0.79, 0.14, 0.18], [9.26, 7.06, 9.48], [1.45, 7.9, 0.6], [4.15, 1.49, 7.42], [6.07, 6.26, 5.8], [0.75, 8.45, 5.27], [2.06, 6.19, 6.62], [7.22, 1.14, 3.94], [6.36, 0.09, 1.81], [0.28, 0.61, 6.63], [7.26, 1.14, 6.46], [8.1, 8.79, 6.54], [7.71, 5.12, 9.27], [6.74, 7.38, 8.14], [4.01, 5.11, 3.8], [8.2, 8.94, 4.09], [5.18, 1.89, 4.99], [8.8, 5.86, 1.77], [9.35, 6.69, 6.75], [3.96, 7.54, 7.22], [6.49, 4.01, 4.44], [0.74, 4.92, 4.88]], "Ti": [[1.12, 0.89, 1.88], [2.21, 6.27, 1.06], [8.0, 3.45, 8.43], [2.48, 5.91, 4.47]]}}, "density": {"method": "The volume that VASP's r²SCAN+rVV10 gave after the learned potential's quench.", "known_error": "It was 4% from the measured density (root mean square) in 45 oxide glasses and dense films.", "g_per_cm3": 3.37}, "thermal_conductivity": {"method": "Calculated by the harmonic theory of Allen and Feldman, in r²SCAN+rVV10 without spin, by our plane-wave PAW DFT code. That relaxed the cell's atoms again at its volume, to 0.003 eV/Å, and found its force constants by perturbation theory, at 500 eV and Γ. They were interpolated to 4×4×4 wavevectors, with the long-ranged forces of the Born charges. A mode's diffusivity sums its couplings to the others by the heat flux, and we gave that sum's delta function a Gaussian's standard deviation of 1.6 meV, which is four spacings of the lower half of the modes. The modes have Bose–Einstein statistics, and the structure is frozen at every temperature. Anharmonicity, the long free paths of sound waves, any electrons' heat and a film's interfaces are left out.", "known_error": "It usually reads low, and it failed its check on films. For about 55 bulk oxide glasses at room temperature, it gave a median 0.8 of the measured value, and 0.65 to 1.1 for eight in ten. About a quarter of those were measured as diffusivities, which we multiplied by our own heat capacities. For 19 oxide and nitride films the median was 0.8 too, but that range was 0.5 to 1.6, and it predicted the changes between one laboratory's films no better than assuming none. In–Zn and In–Ga–Zn oxides read 0.45 to 0.75, and no oxide of Hf or Zr could be checked. Other temperatures are nearly unchecked, and the cold values can be much lower still, as Si₃N₄'s was at 100 K.", "cautions": ["Some of these results are doubtful; see the notes after them."], "at_300_k_w_per_m_k": 1.63, "along_x_y_and_z_at_300_k_w_per_m_k": [1.5, 1.73, 1.66], "by_temperature_w_per_m_k": {"100 K": 0.588, "150 K": 0.962, "200 K": 1.26, "250 K": 1.47, "300 K": 1.63, "400 K": 1.84, "500 K": 1.95, "600 K": 2.02}, "notes_on_the_results": {"cautions": ["In this cell, halving or doubling the Gaussian changes the value at 100 K by 12%."]}}, "dielectric_response": {"method": "Perturbation theory in r²SCAN+rVV10 by our DFT code, on a shifted 2×2×2 mesh, with the ions' part from the harmonic modes at Γ. One soft mode can dominate that part in a cell.", "known_error": "These weren't themselves checked against measurements. In 356 oxide cells both constants were a median 2% above those of a method in VASP, whose static constant erred by about 25% against measured oxides. That one was 1.6 to 1.8 times too high for five of nine films with much La or Zr, and only 0.4 to 0.6 of the four highest measured constants, those of Nb₂O₅, SrTa₂O₆, LaLuO₃ and a bismuth borate.", "electronic_dielectric_constant": 3.17, "static_dielectric_constant": 10.8, "mean_born_charges_e": {"Al": 2.89, "O": -1.96, "Ti": 4.29}}, "run_times": ["r²SCAN+rVV10 relaxation, perturbation theory with a field and Allen–Feldman sums in our DFT code (97 atoms): 411 s on 16 vCPUs (AMD EPYC)."]}